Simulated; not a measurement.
{"formula": "CaPtP", "space_group": "Pmc2_1", "property": "Seebeck coefficient against doping and temperature", "of": {"carriers": "electrons"}, "method": {"name": "Boltzmann equation at a constant relaxation time, on HSE06's bands with spin–orbit coupling, as our own script fitted them to its levels and r²SCAN's", "program": "The DFT code and BoltzTraP2 26.3.1", "known_error": "In our tests on five undoped semimetals at 300 K, it had the wrong sign in two, and missed the measured coefficients by 8 to 79 μV/K, while it gave another, Fe₂VAl, a false gap of about 1 eV. In later tests with the DFT code on ScAs and WSi₂, whose bands overlap by over 1 eV, it had the right signs, and missed their small coefficients by up to 7 μV/K. Our only test on a doped crystal whose bands overlap by over 0.1 eV in r²SCAN was Cu₃SbSe₄, which is really a semiconductor, and there it missed measured coefficients by up to 370 μV/K. Our checks add no k-points between the lines that a note describes, so a value can occasionally be off by several times what they show, above all where many bands cross near an edge, as in a supercell."}, "notes": ["Each mass is that of one parabolic band with as many electrons and the same conductivity or Seebeck coefficient. Those are of the electrons alone, and count the undoped crystal's own among them.", "The values without an axis are for grains of all orientations side by side.", "While one sign of carrier conducts, the coefficient depends on how the relaxation time changes with energy, and not on its length. The second set of values has scattering in proportion to the density of states, which in doped crystals missed measurements by more, nearly always falling short, and sometimes had the wrong sign. Among undoped semimetals it had the measured sign in CoSi, NbP, NbAs, TaAs and ScAs, but on r²SCAN's bands not in Fe₂VAl.", "Doping only moves the Fermi level in the static crystal's bands, which is crude at 10²¹ per cm³. Phonon drag and polarons are left out, and whether the crystal can be so doped or so heated isn't calculated."], "caution": "Some of these results are doubtful; see the notes after them.", "structure": {"cell": {"a": 4.354, "b": 8.324, "c": 6.532}, "sites": [["Ca", "2a", 0, 0.087, 0], ["Ca", "2a", 0, 0.373, 0.4349], ["Pt", "2b", 0.5, 0.1576, 0.6855], ["Pt", "2b", 0.5, 0.332, 0.0663], ["P", "2b", 0.5, 0.1165, 0.3168], ["P", "2b", 0.5, 0.4283, 0.7393]], "relaxed_in": "r²SCAN", "starting_structure": "a calculated one from the Materials Project"}, "values": {"net_doping_per_cm3": [1e+18, 1e+19, 1e+20, 1e+21], "seebeck_coefficient_microvolt_per_K": {"300 K": [-25, -61, -111, -29], "600 K": [-22, -38, -125, -62], "900 K": [-27, -36, -106, -91]}, "seebeck_coefficient_with_scattering_by_density_of_states_microvolt_per_K": {"300 K": [58, 47, -59, 2], "600 K": [44, 40, -23, -9], "900 K": [28, 26, -4, -22]}, "seebeck_coefficient_by_axis_microvolt_per_K": {"a": {"300 K": [-91, -121, -118, -35], "600 K": [-91, -106, -156, -68], "900 K": [-92, -101, -154, -95]}, "b": {"300 K": [-20, -55, -106, -13], "600 K": [-18, -33, -114, -33], "900 K": [-29, -36, -92, -61]}, "c": {"300 K": [96, 78, -81, -55], "600 K": [113, 106, -6, -114], "900 K": [118, 113, 45, -154]}}, "conductivity_over_relaxation_time_1e18_per_ohm_m_s": {"300 K": [1.7, 1.7, 4.6, 38], "600 K": [3.7, 3.7, 5.5, 36], "900 K": [6.2, 6.2, 7.4, 35]}, "conductivity_over_relaxation_time_by_axis_1e18_per_ohm_m_s": {"a": {"300 K": [2.0, 2.2, 7.4, 71], "600 K": [4.6, 4.8, 8.7, 69], "900 K": [8.1, 8.3, 11, 66]}, "b": {"300 K": [2.0, 2.1, 5.4, 34], "600 K": [4.3, 4.4, 6.3, 32], "900 K": [6.7, 6.8, 7.9, 29]}, "c": {"300 K": [0.98, 0.87, 1.0, 7.1], "600 K": [2.2, 2.1, 1.7, 8.4], "900 K": [3.7, 3.6, 2.9, 9.7]}}, "undoped_seebeck_coefficient_microvolt_per_K": {"300 K": -21, "600 K": -20, "900 K": -26}, "undoped_seebeck_coefficient_with_scattering_by_density_of_states_microvolt_per_K": {"300 K": null, "600 K": 45, "900 K": 29}, "undoped_seebeck_coefficient_by_axis_microvolt_per_K": {"a": {"300 K": -86, "600 K": -89, "900 K": -91}, "b": {"300 K": -16, "600 K": -16, "900 K": -28}, "c": {"300 K": 97, "600 K": 113, "900 K": 118}}, "undoped_conductivity_over_relaxation_time_1e18_per_ohm_m_s": {"300 K": 1.7, "600 K": 3.7, "900 K": 6.2}, "undoped_conductivity_over_relaxation_time_by_axis_1e18_per_ohm_m_s": {"a": {"300 K": 1.9, "600 K": 4.6, "900 K": 8.1}, "b": {"300 K": 2.0, "600 K": 4.3, "900 K": 6.7}, "c": {"300 K": 1.0, "600 K": 2.2, "900 K": 3.7}}, "undoped_carriers_of_each_sign_per_cm3": {"300 K": 1.5e+19, "600 K": 3.8e+19, "900 K": 7e+19}, "fermi_level_above_the_conduction_band_bottom_eV": {"300 K": [-0.02, -0.01, 0.06, 0.34], "600 K": [-0.04, -0.03, 0.04, 0.32], "900 K": [-0.05, -0.04, 0.01, 0.3]}, "conductivity_mass_in_electron_masses": {"300 K": [0.62, 0.62, 0.63, 0.75], "600 K": [0.65, 0.65, 0.66, 0.77], "900 K": [0.69, 0.69, 0.7, 0.81]}, "seebeck_mass_in_electron_masses": {"300 K": [1.1, 1.1, 0.99, 0.98], "600 K": [0.99, 0.99, 0.98, 1.1], "900 K": [0.99, 0.99, 0.99, 1.1]}, "highest_power_factor_over_relaxation_time_1e10_W_per_m_K2_s": {"300 K": 5.8, "600 K": 15, "900 K": 29}, "doping_at_that_power_factor_per_cm3": {"300 K": 1e+20, "600 K": 4e+20, "900 K": 1e+21}, "seebeck_coefficient_at_that_power_factor_microvolt_per_K": {"300 K": -101, "600 K": -102, "900 K": -91}, "with_a_coefficient_of_at_least_100_microvolt_per_K": {"highest_power_factor_over_relaxation_time_1e10_W_per_m_K2_s": {"900 K": 29}, "doping_at_that_power_factor_per_cm3": {"900 K": 8e+20}, "seebeck_coefficient_at_that_power_factor_microvolt_per_K": {"900 K": -100}}, "overlap_of_these_bands_eV": 0.02}, "ground_state": {"method": "r²SCAN", "program": "dft", "energy_above_hull_meV_per_atom": 0, "magnetic_order": "none"}, "notes_on_the_results": {"notes": ["The bands are r²SCAN's, corrected by a fit to HSE06's own levels at 39 k-points. Near the edges the fit misses a point that is left out of it by about 4 meV, on average.", "The bands have an overlap of 0.02 eV, against an overlap of 0.23 eV in r²SCAN with spin–orbit coupling. A narrow gap or an overlap can change much with the method, and these results with it. HSE06 was made self-consistent on a thin k-mesh, which can widen a narrow gap by about 0.05 eV.", "Within 0.3 eV of their bottom, the conduction bands have minima at a point near k = (0.5, 0, 0.2) (2 valleys). Here k is in the reciprocal axes of the conventional cell. Valleys with a barrier of under 15 meV between them count as one. Where two bands cross, the interpolation can make the crossing look like a valley.", "The sums count the calculated bands' states within 1.2 eV of the band edges, with BoltzTraP2's limit on the Fermi function's argument (fd._FD_XMAX) set to 60. For the second set, our script finds the mean squared velocity at each energy in bins of 0.005 meV, on up to eight randomly shifted k-meshes.", "BoltzTraP2 interpolated the bands from 626 k-points that symmetry leaves distinct, and misses further points near the edges by about 2 meV. The crystal's lattice planes lie up to 8.3 Å apart, so each k-point near a band edge was put on a line of 12 across the zone, at right angles to those planes. As a check, the sums were repeated with lines of half as many, and with a Fourier series that is smoother from one line to the next, and on a coarser mesh of the interpolated bands, each time with other random shifts. That changes the given tables of Seebeck coefficients and conductivities by 5% or less, with a coefficient's size taken as at least 86 μV/K and at most 500. Any that it changes by over 5%, or doesn't give, is null, as is an axis's coefficient wherever its conductivity is. So is any mass or power factor that rests on one, or itself changes by over 10%, or whose best doping isn't settled.", "If the real crystal has a gap, even HSE06 may leave it too narrow or closed, since the structure was relaxed without one, which can move the bonds that set it.", "The undoped crystal's own electrons and holes change the coefficient by 10 μV/K or more up to 10²⁰ per cm³ at 300 K, up to 10²⁰ at 600 K and up to 10²⁰ at 900 K, and the second set's often at heavier doping and lower temperature too. Those values hang on the overlap, and on giving electrons and holes the same relaxation time.", "The undoped values hang on the overlap, and the coefficient above all on the assumption that electrons and holes have the same relaxation time. At 600 and 900 K the two sets disagree even in its sign, so the bands alone don't settle it.", "The highest power factor is sought among the dopings of 10¹⁷ to 10²¹ per cm³ that give the coefficient the carriers' own sign, and leave the Fermi level within 0.5 eV of the overlap. At 900 K it is still rising at one of those limits. At 900 K its coefficient is under 100 μV/K in size, so the carriers' own conduction of heat would leave a poor thermoelectric.", "The remaining notes are on the crystal's structure and ground state.", "The ground state's bands, in r²SCAN, touch or overlap only slightly, and that functional can close a real gap."]}, "run_times": {"this_property": ["r²SCAN+SOC single point with band energies, 14 runs (12 atoms, 224 k-points): from 42 s (bands at 4 k-points) to 3.5 min (bands at 91 k-points) on 16 vCPUs, summing to 24 min.", "Gaussian-process model of a hybrid's correction to the bands, 3 runs: 1 to 2 s each on 4 vCPUs (Intel Xeon), summing to 5 s.", "HSE06+SOC single point with band energies, 2 runs (12 atoms, 16 k-points, light settings): 4.3 min (bands at 12 k-points) and 6.0 min (bands at 18 k-points) on 16 vCPUs (AMD EPYC).", "BoltzTraP2, band interpolation and Boltzmann transport, 4 runs (12 atoms, 16 bands): from 27 s to 71 s (both of those: 626 irreducible k-points) on 4 vCPUs (AMD EPYC), summing to 2.6 min.", "BoltzTraP2, band interpolation and search for valleys (12 atoms, 16 bands, 267 irreducible k-points): 6 s on 4 vCPUs (AMD EPYC).", "Together these used 9.4 vCPU-hours."]}}